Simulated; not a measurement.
{"formula": "Ti2TaSe6", "space_group": "P-31m", "property": "relaxed structure and formation energy", "method": {"name": "r²SCAN+rVV10", "program": "dft", "known_error": "On layered crystals in our tests, it missed measured formation enthalpies by 0.08 eV per atom and volumes by 1.9% on average. Its competing phases and elements may have used any of our builds. Put on one zero, their energies agreed within 0.13 meV per atom in nine of ten, but about one magnetic run in fifty ended in another state."}, "notes": ["A learned potential took the relaxation's first steps, and DFT finished it. No distortion of lower symmetry was looked for, except any that an order of spins or orbitals brings, so the crystal may be unstable against one.", "The values with spin–orbit coupling rest on a further run, with no atom moved. All the others leave it out.", "The hull is built from a list of measured and predicted phases of these elements, in the same method. Most of those were relaxed by a learned potential and then loosely by DFT, which in a few left the potential's cell as it was.", "In our tests the cohesive energies of 22 transition metals missed by 0.4 eV per atom on average, and a compound carries its elements' errors in proportion.", "The states at the Fermi level are averaged over about 0.1 eV.", "The formation energy is relative to ω-Ti (lower in r²SCAN+rVV10 than its usual form), bcc Ta and trigonal Se."], "caution": "Some of these results are doubtful; see the notes after them.", "structure": {"cell": {"a": 6.11, "c": 6.159}, "sites": [["Ti", "2c", "1/3", "2/3", 0], ["Ta", "1a", 0, 0, 0], ["Se", "6k", 0.3353, 0, 0.2532]], "relaxed_in": "r²SCAN+rVV10", "before_relaxation": {"source": "a guess, made by putting other elements into another crystal's structure, and relaxing or resizing it with learned potentials", "space_group": "P-31m", "cell": {"a": 6.158, "c": 6.584}, "sites": [["Ti", "2c", "1/3", "2/3", 0], ["Ta", "1a", 0, 0, 0], ["Se", "6k", 0.335, 0, 0.2365]]}}, "values": {"formation_energy_eV_per_atom": -1.183, "energy_above_hull_meV_per_atom": 0, "cohesive_energy_eV_per_atom": 5.0, "band_gap_eV": 0.0, "states_at_fermi_level_per_eV_per_atom": 0.41, "unenhanced_sommerfeld_coefficient_mJ_per_K2_per_mol_of_atoms": 0.97, "density_g_per_cm3": 6.26, "volume_Å3_per_atom": 22.13, "magnetic_order": "none", "formation_energy_with_spin_orbit_eV_per_atom": -1.183, "band_gap_with_spin_orbit_eV": 0.0, "states_at_fermi_level_with_spin_orbit_per_eV_per_atom": 0.41, "dimensions_of_bonding": 2, "is_polar": false, "nearest_neighbours_Å": {"Ti–Se": 2.56, "Ta–Se": 2.57}, "neighbours": {"Ti": "6 Se at 2.56 Å [TiSe₆ octahedron, angles 87 to 94°]", "Ta": "6 Se at 2.57 Å [TaSe₆ octahedron]", "Se": "2 Ti at 2.56 Å and 1 Ta at 2.57 Å"}, "shortest_distances_of_other_pairs_Å": {"Ti–Ti": 3.53, "Ti–Ta": 3.53}, "lowest_mixture_of_other_formulas": [{"formula": "TiSe2", "space_group": "P-3m1", "share_of_atoms": 0.667, "formation_energy_eV_per_atom": -1.304, "structure_is_from": "the Materials Project"}, {"formula": "TaSe2", "space_group": "P6_3/mmc", "share_of_atoms": 0.333, "formation_energy_eV_per_atom": -0.938, "structure_is_from": "the Materials Project"}], "energy_above_that_mixture_meV_per_atom": -1}, "notes_on_the_results": {"notes": ["Through its 6 Se, Ti shares edges with 3 Ti and 3 Ta. Through its 6 Se, Ta shares edges with 6 Ti.", "The strongest bonds, judged by their lengths, form layers, and the shortest contact between those is Se–Se at 3.65 Å.", "Learned potentials relaxed some other structures of this formula and put them higher, and DFT didn't calculate them, so one may still be lower.", "No lower state came from starting with parallel or opposed spins. The first, coarse run had moments, which died in the relaxation."]}, "run_times": {"relaxation_and_ground_state": ["The learned potential PET-MAD, first guess at the structure, which DFT may not use (9 atoms): 12 s on 4 vCPUs (AMD EPYC).", "r²SCAN+rVV10 single point, 6 runs (9 atoms): from 12 s (192 k-points, light settings) to 26 s (192 k-points, spin-polarised, light settings) on 4 vCPUs (AMD EPYC), summing to 1.8 min.", "r²SCAN+rVV10 single point, 4 runs (18 atoms, 96 k-points, spin-polarised, light settings): 16 to 25 s each on 16 vCPUs (AMD EPYC), summing to 82 s.", "r²SCAN+rVV10 relaxation, 3 runs (9 atoms): from 13 s (8×8×8 k-mesh, 3 steps) to 18 s (6×6×6 k-mesh, spin-polarised, 7 steps) on 16 vCPUs (AMD EPYC), summing to 48 s.", "r²SCAN+rVV10 single point with band energies (9 atoms, 7×7×7 k-mesh, bands at 138 k-points): 15 s on 16 vCPUs (AMD EPYC).", "r²SCAN+rVV10 single point with density of states (9 atoms, 5×5×5 k-mesh, 10×10×10 k-mesh for the density of states): 9 s on 16 vCPUs (AMD EPYC).", "r²SCAN+rVV10+SOC single point with density of states (9 atoms, 5×5×5 k-mesh, 10×10×10 k-mesh for the density of states): 24 s on 16 vCPUs (AMD EPYC).", "Together these used 55 vCPU-minutes."]}}